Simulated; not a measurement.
{"step": "SiI3* → SiI2* + I*", "face": "TiSi(210)", "about": "Part of a network of reactions for the thermal atomic layer deposition of TiSi on itself. The slab was cut from the crystal at rev-vdW-DF2's lattice (a = 6.520, b = 3.632, c = 4.994 Å), and is 8.2 Å thick, with its lowest 56% of atoms held and Si outermost. In rev-vdW-DF2 it had the lowest surface energy of 38 endings of 9 low-index faces that aren't polar, each in its smallest cell, at chemical potentials midway between those of the film's equilibria with its two neighbouring solids. In rev-vdW-DF2's tests of this slab with Cl, CO and an adatom, a finer k-mesh than the energies' moved an energy of adsorption by up to 0.005 eV (0.3%), a wider cell (where the site was the same) by 0.006 eV (0.4%), and more held layers by 0.03 eV (1.6%), where the percentages are of those energies' mean size.", "method": "Plane-wave PAW DFT in our DFT code. rev-vdW-DF2 made the structures and vibrations, from starts that learned potentials proposed, and r²SCAN+rVV10, optB88-vdW and RPBE are single points on those structures. optB88-vdW is close kin to rev-vdW-DF2, so their agreement shows little, and RPBE has no dispersion, so it binds large fragments too weakly. A star marks what is adsorbed. Each fragment is alone in its cell on a clean face, where a film that grows is crowded and rough. Energies are electronic, with no zero-point energy unless they say so. The slab is Ti32Si32, with its lowest 36 atoms held, in a cell of 0.97 nm² by 25 Å, with a dipole correction. Its k-mesh is 2×2 shifted for structures and 3×3 shifted for energies, which are extrapolated from a Gaussian smearing of 0.2 eV. Each energy had a search for lower electronic states. rev-vdW-DF2's also tested for a magnet, and the other methods have spin only where it found one. Wavenumbers are with the slab held still, so by the reduced mass the stretch of a bond to one of its atoms is too low, by up to about half where that atom is much the lighter. Reactants and products are each at their lowest found, and apart, from runs that aren't among those timed here. Atoms count as bonded within 1.22 times the sum of their covalent radii plus 0.1 Å, and hollows of different stacking aren't told apart.", "search": "The learned potential PET-MAD began 18 scans and 40 guesses with the bonds half made, and refined the lowest, which it also tried at 24 other places. Another learned potential climbed from 32 copies of the lowest tops. DFT tried 3 of the lowest paths, and a lower one may exist. Moves between sites and conformers are taken to be faster than the step. One calculator jumped between all these structures, which is the likely cause of any warning on its trajectory's energy.", "known_errors": ["Against 15 barriers of small molecules on Ru, Rh, Ir and NiAl, derived from measurements (three are those of functionals that match molecular beams, one of them RPBE), the mean absolute error was 0.41 eV (46% of the mean size) in rev-vdW-DF2, 0.50 (55%) in r²SCAN+rVV10, 0.35 (39%) in optB88-vdW and 0.16 (18%) in RPBE. On average rev-vdW-DF2 put the 7 from the gas 0.56 eV (77%) too low, the 5 splittings on the surface 0.29 eV (31%) too low and the 3 recombinations 0.28 eV (22%) too high. In rev-vdW-DF2, 29 differences between them of over 0.2 eV (0.87 on average) were 58% off, and 86% had the right sign. So rev-vdW-DF2 missed our pass mark (0.2 eV and 25%, with differences under 50% off and 85% right in sign). RPBE met it. Trends between faces are barely tested. No measured case had a halogen, a precursor or a large ligand, or was on Mo or a silicide.", "A random 162 steps were searched again on PET-MAD alone, about three times as hard and from another seed. In rev-vdW-DF2 its top was over 0.1 eV lower (about 14% of a typical barrier) in 24, and that much higher in 11. Only 10 of the lower ones were converged saddles that lead to the products, and those were at most 0.5 eV lower.", "As a test of the program alone, VASP made r²SCAN+rVV10 single points on the same structures for 1099 steps of smaller fragments without spin. Its barriers differed from our DFT code's by a mean 0.004 eV (0.6% of their mean size), and by at most 0.03."], "outcome": "The top is a saddle that was converged on DFT's forces, with a negative curvature along its mode. DFT relaxations from its two sides gave the structures before and after it. Those could stop at 0.05 eV/Å, so either may be a shelf and no true minimum.", "top_above_the_reactants_eV": {"rev-vdW-DF2": 0.04, "r²SCAN+rVV10": 0.04, "optB88-vdW": 0.04, "RPBE": 0.05, "range": "0.01 eV, of values near zero (0.00 eV without RPBE)"}, "reaction_energy_eV": {"rev-vdW-DF2": -0.44, "r²SCAN+rVV10": -0.47, "optB88-vdW": -0.26, "RPBE": -0.23, "range": "0.24 eV, 69% of their mean size (0.21 eV without RPBE)", "signs": "agree"}, "rates": {"about": "By transition-state theory, at kT/h over the highest in free energy of the top and the two sides, with no tunnelling, diffusion or count of equivalent paths. Where two fragments meet, a constant is per site, and is to be multiplied by both coverages. The adsorbate's atoms vibrate harmonically on a rigid slab, with imaginary modes and those under 50 cm⁻¹ raised to that, which understates the entropy of what is loosely bound.", "°C": [200, 300, 400], "forward": {"rev-vdW-DF2_zero_point_change_to_the_top_eV": 0.0, "rev-vdW-DF2_prefactor_over_the_top_at_300_°C_per_s": "1.8e+12", "log10_rate_constant_per_s": {"rev-vdW-DF2": [11.8, 11.9, 12.0], "r²SCAN+rVV10": [11.8, 11.9, 12.0], "optB88-vdW": [11.8, 11.9, 12.0], "RPBE": [11.7, 11.8, 11.9], "range": [0.1, 0.1, 0.1], "range_without_RPBE": [0.0, 0.0, 0.0]}}, "backward": {"rev-vdW-DF2_zero_point_change_to_the_top_eV": -0.01, "rev-vdW-DF2_prefactor_over_the_top_at_300_°C_per_s": "1.8e+12", "log10_rate_constant_per_s": {"rev-vdW-DF2": [7.2, 8.1, 8.7], "r²SCAN+rVV10": [6.9, 7.8, 8.5], "optB88-vdW": [9.1, 9.7, 10.1], "RPBE": [9.3, 9.8, 10.2], "range": [2.4, 2.0, 1.7], "range_without_RPBE": [2.2, 1.9, 1.6]}}}, "in_rev-vdW-DF2": {"apart": {"SiI3*": "I to 1 Ti (×3); Si to 1 Si", "I*": "I to 2 Ti", "SiI2*": "I to 1 Ti; Si to 1 Si and 2 Ti; I to 2 Ti"}, "along_the_path": {"before": {"eV_against_the_top_on_the_structures_mesh": -0.04, "parting_Si2–I4_Å": 2.88, "bonded": "I to 1 Ti (×3); Si to 1 Si"}, "top": {"eV_against_the_top_on_the_structures_mesh": 0.0, "parting_Si2–I4_Å": 3.28, "bonded": "I to 1 Ti (×3); Si to 1 Si"}, "after": {"eV_against_the_top_on_the_structures_mesh": -0.39, "parting_Si2–I4_Å": 3.84, "bonded": "I to 1 Ti (×3); Si to 1 Si and 2 Ti"}}, "at_the_top": {"bonds_to_the_slab_Å": {"I1–Ti(s)": [2.8], "Si2–Si(s)": [2.43], "I3–Ti(s)": [2.86], "I4–Ti(s)": [2.72]}, "own_bonds_Å": {"I1–Si2": 2.77, "Si2–I3": 2.78}, "bader_charge_e": -0.78, "bader_charges_e": {"I1": -0.41, "Si2": 0.49, "I3": -0.4, "I4": -0.45}, "work_function_eV": {"clean": 4.59, "with_it": 4.87}, "d_band_centre_of_the_bonded_atoms_when_clean_eV": 0.99, "largest_move_of_a_slab_atom_Å": 0.22, "wavenumbers_cm-1": "19i 25 28 29 35 60 83 91 108 166 178 234", "structure_Å": "I1 0.00 0.00 2.55; Si2 2.70 0.43 2.11; I3 3.45 3.07 2.58; I4 5.74 -0.73 2.49; Ti(s) -0.03 -0.04 -0.24; Si(s) 2.18 1.22 -0.13; Ti(s) 3.79 3.31 -0.25; Ti(s) 6.03 -1.12 -0.19"}}, "notes": ["Past the top further bonds part, to give SiI* + 2 I*, so the path doesn't end at the equation's products, and any backward rate follows only from detailed balance."], "run_times": ["a search for a fragment's poses with the learned potential PET-MAD (68 atoms): 442 s on 16 vCPUs (Intel Xeon).", "a search for a step's saddles with the learned potential PET-MAD (68 atoms): 385 s on 16 vCPUs (AMD EPYC).", "rev-vdW-DF2 search for a saddle and its ends in our DFT code, with the learned potential PET-MAD choosing the steps, 2 runs (68 atoms): 277 to 337 s each on 16 vCPUs (AMD EPYC, Intel Xeon).", "rev-vdW-DF2 relaxation of a slab in our DFT code (64 atoms): 52 s on 16 vCPUs (Intel Xeon).", "rev-vdW-DF2 single point on a slab in our DFT code, with a search for lower electronic states, 3 runs (64 to 68 atoms): 60 to 473 s each on 16 vCPUs (AMD EPYC, Intel Xeon).", "r²SCAN+rVV10 single point on a slab in our DFT code, with a search for lower electronic states, 2 runs (64 to 68 atoms): 231 to 346 s each on 16 vCPUs (Intel Xeon).", "optB88-vdW single point on a slab in our DFT code, with a search for lower electronic states, 2 runs (64 to 68 atoms): 50 to 72 s each on 16 vCPUs (Intel Xeon).", "RPBE single point on a slab in our DFT code, with a search for lower electronic states, 2 runs (64 to 68 atoms): 32 to 49 s each on 16 vCPUs (Intel Xeon).", "searches for saddles and their ends with a learned potential, and not DFT (68 atoms): 14 s on one shared H100.", "rev-vdW-DF2 force constants of an adsorbate by finite differences in our DFT code (68 atoms): 551 s on 16 vCPUs (Intel Xeon)."]}